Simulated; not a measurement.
{"formula": "BiSb7Te12", "space_group": "C2/m", "property": "point defect", "of": {"defect": "Te vacancy", "site": ["Te", "8j", 0.0341, 0.3754, 0.3547]}, "method": {"name": "r²SCAN+rVV10 supercell at one k-point, searched from several starting structures in PBEsol, corrected for its size, and set against HSE06's band edges", "program": "VASP 6.6.1, with our DFT code for the band edges and the permittivity, and pydefect 0.10.1 for the correction", "known_error": "Seven anion vacancies' levels were 0.6 eV from measured ones on average; formation energies were 0.5 eV off for Schottky and Frenkel pairs, nearly all in halides, and a like calculation of neutral oxygen vacancies was 0.8 eV off."}, "notes": ["The remaining notes are on the crystal's structure and ground state.", "The ground state's band edges weren't searched for again with spin–orbit coupling, so its gap with that may be too wide. The ground state's two gaps alone don't show whether spin–orbit coupling has inverted the bands.", "Without spin–orbit coupling, the gap in r²SCAN+rVV10 of a compound of Pb, Bi or Po can be far wider than the real one, as it is in PbTe and Bi₂Te₃.", "With spin–orbit coupling a gap in r²SCAN+rVV10 is usually too narrow, unless the bands are inverted, so it needn't be nearer the real one than the gap without."], "caution": "Some of these results are doubtful; see the notes after them.", "values": {"host_band_gap_eV": 0.48, "stable_charges": [2, 0], "further_charges_may_be_stable": true, "transition_levels": [{"charges": "+2/0", "above_valence_band_eV": 0.17, "below_conduction_band_eV": 0.32}], "formation_energy_with_fermi_level_at_valence_band_top_eV": {"+2": 1.02, "+1": 1.32, "0": 1.36}, "formation_energy_with_fermi_level_in_mid_gap_eV": 1.36, "growth_for_these_energies": {"favours_the_defect": "most", "chemical_potentials_from_elements_at_0_K_eV": {"Te": -0.22}, "in_equilibrium_with": ["elemental Sb", "solid BiSb₃Te₆ from the Materials Project"]}, "opposite_growth": {"chemical_potentials_from_elements_at_0_K_eV": {"Te": 0.0}, "in_equilibrium_with": ["elemental Te"], "adds_to_formation_energy_eV": 0.22}, "capture_of_a_carrier": {"charge_before": 1, "captures": "hole", "zero_phonon_line_eV": 0.29, "relaxation_energy_eV": 0.16, "mean_phonon_energy_meV": 12, "huang_rhys_factor": 14.0, "classical_barrier_to_nonradiative_capture_eV": 0.03, "emission_peak_if_radiative_eV": null, "emission_width_at_300_K_eV": null}}, "structure": {"cell": {"a": 14.898, "b": 17.192, "c": 11.474, "beta": 115.62}, "sites": [["Bi", "4i", 0.1035, 0, 0.8066], ["Sb", "4i", 0.3949, 0, 0.1879], ["Sb", "8j", 0.1004, 0.2498, 0.8055], ["Sb", "8j", 0.146, 0.375, 0.1919], ["Sb", "8j", 0.1477, 0.1257, 0.1908], ["Te", "2a", 0, 0, 0], ["Te", "2b", 0, 0.5, 0], ["Te", "4g", 0, 0.2499, 0], ["Te", "4i", 0.2198, 0, 0.6411], ["Te", "4i", 0.2852, 0, 0.3531], ["Te", "8j", 0.0341, 0.3754, 0.3547], ["Te", "8j", 0.0393, 0.1284, 0.3591], ["Te", "8j", 0.215, 0.2503, 0.6455], ["Te", "8j", 0.2491, 0.3741, -0.0004]], "relaxed_in": "r²SCAN+rVV10", "starting_structure": "an ordered model of a disordered alloy, made by putting other elements into a structure from the Materials Project or the Crystallography Open Database and relaxing it with the learned potential PET-OMat"}, "ground_state": {"method": "r²SCAN+rVV10", "program": "our DFT code", "energy_above_hull_meV_per_atom": 0, "magnetic_order": "none"}, "notes_on_the_results": {"notes": ["Charges from +2 to 0 were calculated, in a supercell of 80 atoms whose images lie 13.7 Å apart. There, at one mean-value k-point, away from Γ, VASP relaxed nine defect structures with PBEsol, and then, with r²SCAN+rVV10, the best at each charge that the defect held. A relaxation stops, often at its first step in the second functional, once it is predicted to gain under 4 meV more in the first or 8 meV in the second, and that gain is counted. One that runs out of steps may have up to 50 meV left. The size correction (after Kumagai and Oba) uses a static permittivity of 24 to over 200 by axis, from our DFT code's perturbation theory with r²SCAN. That functional gives this crystal a direct gap of only 0.34 eV, so the permittivity is a rough one, from a coarse k-mesh that avoids the points of high symmetry. Of three sites it is on the one that is lowest at a charge of +2, by 0.04 and 0.28 eV in PBEsol. Its other charges were started only there, and on another site its levels may differ. Of the nine sites that Te has, only three were calculated.", "Aligned by the mean electrostatic potential, HSE06's valence-band top lies 0.12 eV below r²SCAN+rVV10's, and its conduction-band bottom 0.05 eV above r²SCAN+rVV10's, whose gap is 0.31 eV with the supercell's settings. These values leave out spin–orbit coupling, which narrows the ground state's gap by 0.14 eV. Unless it is said below, a deep level stays put while those edges move, so its depth changes by that edge's shift.", "The level (+2/0) takes more than one electron at once (negative U), and there the charge +1 lies 0.13 eV higher.", "At a charge of +2, its 3 nearest Sb (at first 2.98 to 3.02 Å away) move about 0.2 Å outwards. At a charge of 0, its 3 nearest Sb (at first 2.98 to 3.02 Å away) move by up to 0.2 Å outwards and 0.3 Å inwards.", "At a charge of +1 the defect can capture a hole from the valence-band top, which frees 0.29 eV. The atoms then move, by 3.4 amu^½ Å in mass-weighted distance, and give 0.16 eV to phonons, so the emission peaks at 0.13 eV. Of that relaxation, 0.04 eV is the correction for the cell's size, mostly for the ions' polarisation beyond it. The motion and its forces are only those within the cell. By the forces that set off that motion, the phonons' mean energy is 12 meV, and so the Huang–Rhys factor is 14. That makes the band 0.10 eV wide at half its height in the cold, and 0.22 eV at 300 K. The two states' parabolas cross 0.03 eV up, which is the classical barrier to capture without light. Any error in HSE06's gap passes into these energies. This capture is at the level (+2/+1), 0.29 eV above the valence-band top and 0.19 eV below the conduction-band bottom. That isn't among the levels above, since the state at a charge of +1 misses being stable by 0.13 eV where it comes nearest. In that state, with one unpaired electron and 48% of the atoms' spin on three Sb and three Te, its 3 nearest Sb (at first 2.98 to 3.02 Å away) move about 0.05 Å outwards. Stiff modes rule the phonons' mean energy, so the Huang–Rhys factor is a lower bound. By these energies so much of what the capture frees goes to phonons that it would hardly give light, so its peak and width are only for information. In our tests in GaN, this method's emission peaks were 0.15 to 0.9 eV too low.", "No run was made at a negative charge, since the search stops where PBEsol shows no level of the defect's own for more electrons, so such a state isn't ruled out. That near the valence-band top, and at so high a charge, (+2/0) may not lie in the gap at all, given the error of the correction for the cell's size. Not every starting structure settled in the search for a distortion that traps an electron at a charge of +2, so a lower state at a charge of +1 may have been missed.", "A separate search, for the crystal's doping limits, found this defect lower, with a formation energy at the valence-band top of 2.09 eV at a charge of −2, though perhaps on another site. So a stable charge or a level may be missing or wrong here."]}, "run_times": {"this_property": ["Our DFT code, r²SCAN single point (40 atoms, 8 k-points): 31 s on 4 vCPUs (Intel Xeon).", "Our DFT code, r²SCAN single point (40 atoms, 36 k-points): 30 s on 16 vCPUs (AMD EPYC).", "Our DFT code, r²SCAN single point with band energies, 4 runs (40 atoms, 3×3×3 k-mesh): from 37 s (bands at 30 k-points) to 77 s (bands at 59 k-points) on 16 vCPUs (AMD EPYC), summing to 3.2 min.", "Our DFT code, r²SCAN single point with band energies (40 atoms, 18 k-points, bands at 4 k-points): 75 s on 4 vCPUs (Intel Xeon 6975P-C).", "Our DFT code, HSE06 single point with band energies (40 atoms, 4 k-points, bands at 5 k-points): 10 min on 32 vCPUs (AMD EPYC).", "Our DFT code, r²SCAN DFPT permittivity and Born charges with their ground state (40 atoms, 9 k-points): 3.4 min on one H100 GPU.", "Our DFT code, r²SCAN DFPT Γ-point phonons with their ground state (40 atoms, 9 k-points): 11 s on one H100 GPU.", "pydefect, finite-size charge corrections, 10 runs: 2 to 4 s each on 4 vCPUs (AMD EPYC), summing to 32 s.", "Its runs, timed or not, include those on the perfect crystal, and any on an element, but not those behind its hull of competing phases."]}}